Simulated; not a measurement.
{"formula": "Pa2ZnAl3", "space_group": "P6_3/mmc", "property": "magnetic ground state among collinear orders", "method": {"name": "r²SCAN", "program": "dft", "known_error": "On compounds of Ce, Yb and the actinides in our tests, it told rightly whether a magnet has a net moment or is an antiferromagnet in 29 of 41, and gave moments to 30 of 43 that have no magnetic order. Its competing phases and elements may have used any of our builds. Put on one zero, their energies agreed within 0.13 meV per atom in nine of ten, but about one magnetic run in fifty ended in another state."}, "notes": ["The moments are spins alone, and a site's is that within a sphere whose radius is about 0.4 of its atom's shortest bond.", "The values with spin–orbit coupling rest on a further run, with no atom moved and the spins started along c. All the others leave it out.", "The polarisation is averaged over about 0.1 eV.", "Few compounds of Pa have been made, so a missing competing phase is likelier than usual.", "A partly filled 5f shell has several states in r²SCAN, and a calculation can end in one that is up to 0.1 eV per atom above the lowest, with another gap and another ranking of the magnetic orders. In our tests, r²SCAN's volumes for metals with moments on uranium, plutonium or americium ran from 6% too small to 15% too large.", "DFT can miss strong correlation in the 5f bands of protactinium, so the real states at the Fermi level may be quite different."], "caution": "Some of these results are doubtful; see the notes after them.", "values": {"magnetic_order": "ferromagnetic", "kind_of_order_is_decided_in_this_method": false, "net_moment_μB_per_formula_unit": 1.2, "magnetisation_T": 0.12, "site_moments_μB": {"Pa": 0.45}, "spin_polarisation_at_fermi_level_percent": 27, "with_spin_orbit": {"sizes_of_spin_moments_μB": {"Pa": 0.39}, "net_spin_moment_μB_per_formula_unit": 1.11}, "without_it_on_the_same_k_points": {"sizes_of_spin_moments_μB": {"Pa": 0.53}, "net_spin_moment_μB_per_formula_unit": 1.5}, "list_of_orders": [{"order": "parallel spins", "energy_meV_per_magnetic_atom": 0}, {"order": "spins opposed in 1/3 of the Pa–Pa pairs at 3.58 Å", "energy_meV_per_magnetic_atom": 2.6}, {"order": "spins opposed in 2/3 of the Pa–Pa pairs at 3.58 Å", "energy_meV_per_magnetic_atom": 13.0}, {"order": "spins opposed in all of the Pa–Pa pairs at 3.58 Å (0.2 μB on Pa)", "energy_meV_per_magnetic_atom": 19.8}]}, "structure": {"cell": {"a": 5.605, "c": 8.518}, "sites": [["Pa", "4f", "1/3", "2/3", 0.0893], ["Zn", "2a", 0, 0, 0], ["Al", "6h", 0.828, 0.656, 0.25]], "relaxed_in": "r²SCAN", "starting_structure": "a calculated one from the Open Quantum Materials Database"}, "ground_state": {"method": "r²SCAN", "program": "dft", "energy_above_hull_meV_per_atom": 0}, "notes_on_the_results": {"notes": ["By their coarse meshes of k-points, the list's energies can be several meV off.", "The moments on protactinium are the spins alone, without the orbital moment, which opposes the spin and is usually as large or larger. The real moments on protactinium, and their order, may be quite different, and in many such metals they vanish.", "The magnetic order is undecided, since the lowest states are too close to rank with confidence. One of them has opposed spins and no net moment, and the values are for another. DFT often gives a metal weak moments that the real one lacks, so this one's may not be real.", "This is the lowest state found from ten collinear starts. The list's distances and energies, per Pa, are from rougher runs with fewer k-points, on the structure relaxed from parallel spins. With the two compared states relaxed and with the full k-points, the best other state lies 0.3 meV per Pa higher. The list leaves out the state without moments, which lies at +23."]}}